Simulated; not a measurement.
{"formula": "CaY2Sn9", "space_group": "P4/mmm", "property": "Mössbauer parameters", "of": {"nucleus": "119Sn"}, "method": {"name": "r²SCAN", "program": "dft", "known_error": "In our tests its isomer shifts missed 27 measured ones by 0.12 mm/s on average, and its splittings were typically a quarter off, and too large for tin(II)."}, "notes": ["The parameters are for atoms at rest. Velocities are for the γ ray of 23.87 keV. The splitting has the sign of eQVzz, for the excited level's tabulated quadrupole moment Q of −132 mb (Stone, IAEA, INDC(NDS)-0833, 2021). A site's number counts its element's sites in the structure's order.", "The isomer shift is against CaSnO₃ or SnO₂, from the density at the nucleus by a straight line that is fitted to the measured shifts of 27 sites. How well it ranks similar crystals hasn't been tested.", "Spin–orbit coupling is left out, which can move the gradients at and beside Sn. In our tests it moved some heavy elements' by next to nothing, and Bi's in Bi₂Se₃ by over half.", "The remaining notes are on the crystal's structure and ground state.", "r²SCAN puts grey tin, the reference for Sn, about 0.1 eV per atom too far below white tin, the metal (against the real difference in Mehl et al., arXiv:2010.07168). So a metal's formation energy can be about 0.1 eV too high for each Sn atom, as our fit to measured intermetallics also finds, with a wide scatter. That changes its energy above the hull only where elemental Sn is a competing phase."], "structure": {"cell": {"a": 4.706, "c": 14.156}, "sites": [["Ca", "1a", 0, 0, 0], ["Y", "2g", 0, 0, 0.3358], ["Sn", "1c", 0.5, 0.5, 0], ["Sn", "2e", 0, 0.5, 0.5], ["Sn", "2h", 0.5, 0.5, 0.3335], ["Sn", "4i", 0, 0.5, 0.1683]], "relaxed_in": "r²SCAN", "starting_structure": "a calculated one from the Alexandria database"}, "values": {"sites": {"Sn1": {"isomer_shift_mm_per_s": 2.61, "quadrupole_splitting_mm_per_s": -1.17, "Vzz_1e21_V_per_m2": 14.2, "asymmetry": 0, "Vzz_axis": "along c"}, "Sn2": {"isomer_shift_mm_per_s": 2.48, "quadrupole_splitting_mm_per_s": -1.37, "Vzz_1e21_V_per_m2": 16.5, "asymmetry": 0.01, "Vzz_axis": "at right angles to c"}, "Sn3": {"isomer_shift_mm_per_s": 2.46, "quadrupole_splitting_mm_per_s": -1.33, "Vzz_1e21_V_per_m2": 16.1, "asymmetry": 0, "Vzz_axis": "along c"}, "Sn4": {"isomer_shift_mm_per_s": 2.53, "quadrupole_splitting_mm_per_s": -1.21, "Vzz_1e21_V_per_m2": 14.6, "asymmetry": 0.03, "Vzz_axis": "at right angles to c"}}, "mean_isomer_shift_mm_per_s": 2.51}, "ground_state": {"method": "r²SCAN", "program": "dft", "energy_above_hull_meV_per_atom": 68, "magnetic_order": "none"}, "notes_on_the_results": {"notes": ["By Löwdin's projections, Sn2's valence shell holds 1.53 s and 2.57 p electrons, of which the p orbital along the axis of Vzz holds 0.72 electrons, and the two across it 0.92 each on average; Sn3's valence shell holds 1.53 s and 2.57 p electrons, of which the p orbital along the axis of Vzz holds 0.72 electrons, and the two across it 0.92 each on average; Sn4's valence shell holds 1.56 s and 2.56 p electrons, of which the p orbital along the axis of Vzz holds 0.72 electrons, and the two across it 0.92 each on average. These counts move charge from anions to cations, so they compare only between sites with like neighbours, and to about 0.03 electron. In our tests such counts followed large changes of a gradient, but not always those of about 10%. In a few test crystals an s electron was worth about +3.6 mm/s of shift, and a p electron −0.4."]}, "run_times": {"this_property": ["r²SCAN single point with electric field gradients (12 atoms, 588 k-points): 11 s on 16 vCPUs (AMD EPYC).", "r²SCAN single point with electric field gradients (12 atoms, 288 k-points): 32 s on 4 vCPUs (Intel Xeon).", "r²SCAN single point (12 atoms, 288 k-points): 49 s on 4 vCPUs (Intel Xeon).", "Together these used 8.3 vCPU-minutes."]}}